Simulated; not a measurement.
{"formula": "Cr2SiO4", "space_group": "Fddd", "property": "relaxed structure and ground state", "method": {"name": "PBEsol", "program": "dft", "in_general": "The crystal is relaxed with density functional theory in a plane-wave PAW code, using PBEsol, a GGA functional, with spin. DFT starts from a learned potential's guess (PET-MAD or PET-OMat) where that lies near the starting structure, and from the starting structure too where the guess goes far. A few collinear magnetic orders are tried wherever a moment survives, and the relaxation keeps the starting symmetry unless such an order lowers it. All this is at 0 K, for perfectly ordered crystals, without zero-point energy, spin–orbit coupling, a Hubbard U or long-range dispersion forces."}, "values": {"volume_Å3_per_atom": 10.57, "density_g_per_cm3": 4.4, "formation_energy_eV_per_atom": -1.974, "band_gap_eV": 1.6, "least_direct_gap_eV": 1.79, "magnetic_order": "antiferromagnetic", "net_spin_moment_μB_per_formula_unit": 0.0, "largest_atomic_spin_moment_μB": 1.55}, "structure": {"origin_choice": 2, "cell": {"a": 5.787, "b": 9.625, "c": 10.627}, "sites": [["Cr", "16f", 0.125, 0.5262, 0.125], ["Si", "8a", 0.125, 0.125, 0.125], ["O", "32h", 0.0499, 0.2703, 0.4508]], "relaxed_in": "PBEsol", "starting_structure": "a measured one from the Crystallography Open Database", "before_relaxation": {"space_group": "Fddd", "origin_choice": 2, "cell": {"a": 5.701, "b": 9.585, "c": 11.165}, "sites": [["Cr", "16f", 0.125, 0.4815, 0.125], ["Si", "8a", 0.125, 0.125, 0.125], ["O", "32h", 0.0434, 0.2696, 0.4516]]}}, "measured": ["Measured at an unlisted temperature: a = 5.701 Å, b = 9.585 Å and c = 11.165 Å (Miletich et al., Physics and Chemistry of Minerals, 1999; COD 9006641). The relaxed volume is 3.0% smaller. In the measured cell, the relaxed fractional coordinates put the farthest atom 0.43 Å from its measured place."], "notes_on_the_results": {"notes": ["Relaxed Cr₂SiO₄: space group Fddd, 14 atoms in the primitive cell, 10.57 Å³ per atom, 4.40 g/cm³", "Neighbours: Cr has 1 Cr at 1.90 Å and 4 O (2 at 1.95 and 2 at 2.05 Å) [CrO₄, with angles of 80, 99, 153 and 177°]. Si has 4 O at 1.64 Å [SiO₄ tetrahedron, angles 104 to 121°]. O has 1 Si at 1.64 Å and 2 Cr at 1.95 and 2.05 Å. The shortest Cr–Si distance is 3.05 Å and Si–Si 3.87 Å.", "DFT ends in this structure from a learned potential's guess, which lay near the starting structure.", "Formation energy: −1.974 eV per atom, from bcc Cr (space group Im-3m), Si (space group Fd-3m) and O₂ molecules.", "Magnetism: antiferromagnetic, with no net moment. Spins are opposed in all of the Cr–Cr pairs at 1.90 Å. The spins form alternating (011) layers, 1.4 to 2.2 Å apart. The moments within atomic spheres, whose radii are about 0.4 of each atom's shortest bond and so grow with it, are Cr ±1.55 μB.", "This is the lowest state found from 22 collinear starts. On one structure close to the final one, rougher runs with fewer k-points give the states these energies in meV per Cr, by the share of Cr–Cr pairs that are opposed: this order (all at 1.90 Å, all at 3.07 Å and all at 4.10 Å), −169; all at 1.90 Å, 3/4 at 3.07 Å and half at 4.10 Å, −165; all at 1.90 Å, half at 3.07 Å and all at 4.10 Å, −162; all at 1.90 Å, half at 3.07 Å and none at 4.10 Å, −162; parallel (0.7 μB on Cr), 0. With each relaxed and with the full k-points, this state lies 135 meV per Cr below parallel spins. The list leaves out further states, from −153 up.", "Band gap (PBEsol): 1.60 eV, indirect, from a point near k = (0.49, 0, 0) to Γ. The least direct gap is 1.79 eV, at a point near k = (0.19, 0, 0). Here k is in the reciprocal axes of the conventional cell."]}, "run_times": {"this_calculation": ["PBEsol single point, 25 runs: from 4 s (14 atoms, 96 k-points, light settings) to 62 s (14 atoms, 256 k-points, spin-polarised) on 4 vCPUs, summing to 6.8 min.", "PBEsol single point, 8 runs (28 atoms, spin-polarised): from 5 s (60 k-points, light settings) to 15 s (128 k-points) on 16 vCPUs, summing to 78 s.", "PBEsol relaxation, 5 runs (spin-polarised): from 8 s (28 atoms, 32 k-points, 7 steps) to 37 s (28 atoms, 75 k-points, 13 steps) on 16 vCPUs, summing to 86 s.", "PBEsol relaxation, 2 runs (14 atoms, 4×4×4 k-mesh, spin-polarised): 28 s (8 steps) and 84 s (15 steps) on 4 vCPUs (Intel Xeon).", "PBEsol single point with band energies (14 atoms, 256 k-points, bands at 72 k-points, spin-polarised): 16 s on 16 vCPUs (Intel Xeon).", "PBEsol single point with band energies, 2 runs (14 atoms, 256 k-points, spin-polarised): 25 s (bands at 10 k-points) and 34 s (bands at 31 k-points) on 4 vCPUs (Intel Xeon).", "Together these used 87 vCPU-minutes."]}}